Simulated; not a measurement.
{"formula": "Ba5Ho8Zn4O21", "space_group": "I4/m", "property": "band gap", "method": {"name": "HSE06, without phonons or spin–orbit coupling", "program": "our DFT code", "known_error": "In our tests on crystals other than halides to which it gave 4 to 6 eV, HSE06 missed 14 measured band gaps by 0.4 eV on average, nearly always too narrow, and 28 edges of absorption by as much, either way."}, "notes": ["Real 4f levels can lie within the gap, and absorb light below it.", "Coordinates of k are in the reciprocal axes of the conventional cell.", "The remaining notes are on the crystal's structure and ground state.", "Ho is calculated as trivalent, with its 4f electrons held in the core, so their moment and levels are left out. Its PAW file is pslibrary's, regenerated with an added f projector that was set by agreement with VASP."], "values": {"band_gap_eV": 4.9, "gap_type": "indirect", "valence_top_at": "zone-boundary point k = (1, 0, 0)", "conduction_bottom_at": "zone-boundary point k = (0.5, 0.5, 0)", "least_direct_gap_eV": 4.96, "least_direct_gap_at": "zone-boundary point k = (0.5, 0.5, 0)"}, "structure": {"cell": {"a": 13.69, "c": 5.68}, "sites": [["Ba", "2a", 0, 0, 0], ["Ba", "8h", 0.1395, 0.4645, 0], ["Ho", "8h", 0.1679, 0.7526, 0], ["Ho", "8h", 0.3574, 0.5881, 0], ["Zn", "8h", 0.0405, 0.2503, 0], ["O", "2b", 0, 0, 0.5], ["O", "8h", 0.0378, 0.629, 0], ["O", "16i", 0.0479, 0.8223, 0.2497], ["O", "16i", 0.1478, 0.2579, 0.2474]], "relaxed_in": "r²SCAN", "starting_structure": "a measured one from the Crystallography Open Database"}, "ground_state": {"method": "r²SCAN", "program": "our DFT code", "energy_above_hull_meV_per_atom": 0, "band_gap_eV": 3.87, "magnetic_order_without_4f_moments": "none"}, "run_times": {"this_property": ["Our DFT code, HSE06 single point with band energies (38 atoms, 24 k-points, bands at 1 k-point): 5.0 min on 16 vCPUs (AMD EPYC)."]}}